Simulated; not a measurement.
{"formula": "Sc2O3", "space_group": "C2/m", "property": "point defect", "of": {"defect": "Mn on Sc's site", "site": ["Sc", "4i", 0.4689, 0, 0.184]}, "method": {"name": "r²SCAN supercell at one k-point, searched from several starting structures in PBEsol, corrected for its size, and set against HSE06's band edges", "program": "VASP 6.6.1, with our DFT code for the band edges and the permittivity, and pydefect 0.10.1 for the correction", "known_error": "Twenty-nine levels of Ti to Cu, nearly all in tetrahedral semiconductors, were 0.2 eV from measured ones on average, but both in gaps of over 3.5 eV were 0.8 too high; formation energies were 0.5 eV off for Schottky and Frenkel pairs, nearly all in halides, and a like calculation of neutral oxygen vacancies was 0.8 eV off."}, "notes": ["Where Mn has a partly filled d or f shell, its levels are less sure, since r²SCAN misplaces such a shell.", "The remaining notes are on the crystal's structure and ground state.", "The gap in r²SCAN is typically 20 to 30% too narrow, by our tests."], "caution": "Some of these results are doubtful; see the notes after them.", "values": {"host_band_gap_eV": 5.23, "stable_charges": [1, 0, -1], "further_charges_may_be_stable": true, "transition_levels": [{"charges": "+1/0", "above_valence_band_eV": 2.53, "below_conduction_band_eV": 2.7}, {"charges": "0/-1", "above_valence_band_eV": 3.21, "below_conduction_band_eV": 2.02}], "formation_energy_with_fermi_level_at_valence_band_top_eV": {"+1": -2.04, "0": 0.49, "-1": 3.69}, "formation_energy_with_fermi_level_in_mid_gap_eV": 0.49, "growth_for_these_energies": {"favours_the_defect": "most", "chemical_potentials_from_elements_at_0_K_eV": {"Mn": -2.99, "Sc": -6.97}, "in_equilibrium_with": ["solid MnScO₃ from the Materials Project"]}, "unpaired_electrons": {"+1": 3, "0": 4, "-1": 5}, "capture_of_a_carrier": {"charge_before": 1, "captures": "electron", "zero_phonon_line_eV": 2.7, "relaxation_energy_eV": 1.3, "mean_phonon_energy_meV": 66, "huang_rhys_factor": 19.6, "classical_barrier_to_nonradiative_capture_eV": 0.38, "emission_peak_if_radiative_eV": 1.41, "emission_width_at_300_K_eV": 0.74}}, "structure": {"cell": {"a": 13.244, "b": 3.192, "c": 7.995, "beta": 100.61}, "sites": [["Sc", "4i", 0.1358, 0, 0.4867], ["Sc", "4i", 0.1917, 0, 0.1365], ["Sc", "4i", 0.4689, 0, 0.184], ["O", "2a", 0, 0, 0], ["O", "4i", 0.033, 0, 0.6586], ["O", "4i", 0.2907, 0, 0.3785], ["O", "4i", 0.3263, 0, 0.0349], ["O", "4i", 0.3741, 0, 0.7206]], "relaxed_in": "r²SCAN", "starting_structure": "a calculated one from the Open Quantum Materials Database"}, "ground_state": {"method": "r²SCAN", "program": "our DFT code", "energy_above_hull_meV_per_atom": 66, "magnetic_order": "none"}, "notes_on_the_results": {"notes": ["Charges from +4 to −2 were calculated, in a supercell of 75 atoms whose images lie 9.5 Å apart. There, at one mean-value k-point, away from Γ, VASP relaxed 43 defect structures with PBEsol, and then, with r²SCAN, the best at each charge that the defect held. A relaxation stops, often at its first step in the second functional, once it is predicted to gain under 4 meV more in the first or 8 meV in the second, and that gain is counted. One that runs out of steps may have up to 50 meV left. The size correction (after Kumagai and Oba) uses a static permittivity of 22 to 26 by axis. Of three sites it is on the one that is lowest at a charge of +4, by 1.08 and 1.26 eV in PBEsol. Its other charges were started only there, and on another site its levels may differ.", "Aligned by the mean electrostatic potential, HSE06's valence-band top lies 0.66 eV below r²SCAN's, and its conduction-band bottom 0.50 eV above r²SCAN's, whose gap is 4.06 eV with the supercell's settings. Unless it is said below, a deep level stays put while those edges move, so its depth changes by that edge's shift.", "At a charge of +3, with one unpaired electron and 67% of the atoms' spin on one Mn, it has 5 O at 1.64 to 1.89 Å, where Sc had 6 O at 2.04 to 2.26 Å (of which 1 O is now 2.54 Å away). At a charge of +1, with three unpaired electrons and 96% of the atoms' spin on one Mn, it has 6 O at 1.88 to 2.06 Å, where Sc had 6 O at 2.04 to 2.26 Å. At a charge of 0, with four unpaired electrons and 94% of the atoms' spin on one Mn, it has 6 O at 1.90 to 2.27 Å, where Sc had 6 O at 2.04 to 2.26 Å. At a charge of −1, with five unpaired electrons and 93% of the atoms' spin on one Mn, it has 6 O at 2.01 to 2.40 Å, where Sc had 6 O at 2.04 to 2.26 Å.", "At a charge of +1 the defect can capture an electron from the conduction-band bottom, which frees 2.70 eV. The atoms then move, by 2.1 amu^½ Å in mass-weighted distance, and give 1.30 eV to phonons, so the emission peaks at 1.41 eV. Of that relaxation, 0.34 eV is the correction for the cell's size, mostly for the ions' polarisation beyond it. The motion and its forces are only those within the cell. By the forces that set off that motion, the phonons' mean energy is 66 meV, and so the Huang–Rhys factor is 20. That makes the band 0.69 eV wide at half its height in the cold, and 0.74 eV at 300 K. The two states' parabolas cross 0.38 eV up, which is the classical barrier to capture without light. Any error in HSE06's gap passes into these energies. Stiff modes rule the phonons' mean energy, so the Huang–Rhys factor is a lower bound. This isn't the light of a transition within Mn's own d or f shells, which wasn't calculated. The electron is taken from its band's edge, though by this method it first traps itself in this crystal, by perhaps 0.24 eV, which would lower the zero-phonon line by as much. In our tests in GaN, this method's emission peaks were 0.15 to 0.9 eV too low.", "The charge +2 misses being stable by 0.43 eV. But its hole is taken to move with the valence-band top from r²SCAN to HSE06, which adds 0.66 eV, while those at +3 aren't, in much the same structure. So it may be stable, and its energy and levels aren't settled. Whether a charge more positive than +1 is stable isn't known, since that turns on an energy that this method can't give.", "These numbers aren't settled, and are only for information. With the Fermi level at the valence-band top, the formation energy came out at −2.08 eV at a charge of +4, −2.33 eV at +3 and −1.75 eV at +2. Counted from the valence-band top, the runs put the level (+3/+1) at 0.14 eV.", "With the Fermi level at the valence-band top, the formation energy is 10.78 eV at a charge of −2. By these runs that charge is never stable, and in a larger cell the defect may not keep it.", "O₂ is taken as no richer than at 1000 K and 1 bar, and all else is at 0 K. Elemental Mn is taken as antiferromagnetic, body-centred cubic δ-Mn. That came out below α-Mn, the real form at room temperature, in the collinear magnetic orders that we calculated. With the Fermi level less than 2.04 eV above the valence-band top, or less than 1.53 eV below the conduction-band bottom, its energy is below zero, so it would form until it had pushed the Fermi level back.", "Only the nearest neighbours are listed, so longer bonds may be left out. HSE06 often makes so wide a gap too narrow, by a few tenths of an eV or, in the widest, by over 2 eV, so levels may lie further from one edge or both than is given, and one just inside the true gap may be missed. The edges' error also passes into the formation energies of charged states, and of those with a shallow or localised carrier.", "The remaining notes are on the crystal's structure and ground state.", "The crystal lies 66 meV per atom above another structure of this formula, a measured one (COD 4501808) in space group Ia-3."]}, "run_times": {"this_property": ["Our DFT code, r²SCAN single point (15 atoms, 60 k-points): 5 s on 4 vCPUs (Intel Xeon 6975P-C).", "Our DFT code, HSE06 single point with band energies (15 atoms, 36 k-points, bands at 4 k-points): 59 s on 16 vCPUs (AMD EPYC).", "Our DFT code, r²SCAN single point with band energies (15 atoms, 144 k-points, bands at 4 k-points): 13 s on 4 vCPUs (Intel Xeon 6975P-C).", "Our DFT code, r²SCAN DFPT Γ-point phonons, permittivity and Born charges with their ground state (15 atoms, 60 k-points, further k-points of its own for the field's response): 23 s on 16 vCPUs (AMD EPYC).", "pydefect, finite-size charge corrections, 45 runs: 2 to 4 s each on 4 vCPUs, summing to 98 s.", "Its runs, timed or not, include those on the perfect crystal, and any on an element, but not those behind its hull of competing phases."]}}